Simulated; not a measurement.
{"material": "amorphous Al₉₅La₅ oxide", "nominal_atomic_percent": {"Al": 38.0, "La": 2.0, "O": 60.0}, "how_its_cells_were_made": "The learned potential PET-MAD-S 1.6 cooled 6 melts of about 100 atoms (starting temperature 3100 to 3600 K) at 68 to 80 K/ps, with its pressure corrected to DFT's, to 45% of their starting temperature, and then to 300 K in a few ps. VASP, in r²SCAN+rVV10 without spin, then relaxed each glass's atoms and volume at 0 K. Springs kept the hot anions from pairing. So fast a quench leaves more disorder than a real glass has, and the composition may really crystallise or unmix.", "cell": "Number 2 of 6. One cell's values scatter about the glass's.", "atoms_in_the_cell": {"Al": 38, "La": 2, "O": 60}, "structure": {"method": "A learned potential's quench, last relaxed in r²SCAN+rVV10 by our DFT code.", "cubic_cell_side_angstrom": 10.354, "positions_angstrom": {"Al": [[6.49, 6.34, 0.65], [4.04, 6.55, 2.69], [7.85, 7.05, 8.93], [1.06, 7.46, 2.68], [6.49, 9.79, 8.28], [7.44, 3.82, 2.47], [7.83, 7.18, 6.04], [9.41, 8.32, 0.97], [5.9, 1.0, 5.27], [0.25, 3.18, 2.71], [3.09, 0.87, 7.13], [2.81, 6.04, 7.68], [9.75, 2.93, 9.62], [7.13, 6.51, 3.66], [8.57, 0.53, 9.79], [3.98, 0.51, 9.77], [1.27, 3.65, 7.01], [0.85, 1.06, 5.49], [1.12, 10.21, 9.38], [9.52, 5.43, 0.82], [6.45, 2.03, 0.22], [6.35, 3.71, 5.19], [4.56, 7.3, 5.3], [8.94, 1.87, 4.54], [2.33, 1.59, 1.49], [9.41, 8.69, 4.06], [5.05, 1.7, 2.74], [3.43, 6.35, 0.07], [3.32, 10.1, 4.31], [0.99, 7.06, 9.43], [4.03, 3.37, 9.22], [4.63, 7.87, 8.59], [2.16, 4.32, 0.97], [10.2, 5.69, 4.77], [9.84, 0.28, 2.25], [6.87, 4.23, 8.39], [9.82, 5.22, 7.91], [8.52, 10.14, 6.68]], "La": [[6.34, 9.24, 1.88], [2.91, 3.82, 4.45]], "O": [[4.06, 7.16, 6.98], [8.53, 6.45, 7.42], [6.19, 4.27, 6.79], [1.96, 2.11, 6.41], [5.01, 2.68, 4.42], [9.58, 6.19, 9.57], [2.68, 4.62, 6.62], [0.16, 9.02, 2.44], [2.09, 3.24, 2.38], [8.81, 2.93, 3.03], [0.0, 3.87, 0.86], [9.02, 0.21, 3.78], [3.89, 1.76, 8.44], [9.57, 1.05, 6.17], [7.76, 7.72, 0.29], [8.51, 6.13, 4.77], [4.16, 8.57, 4.14], [4.93, 1.0, 0.88], [2.91, 2.91, 0.17], [10.1, 6.82, 1.66], [4.68, 9.65, 8.71], [5.79, 3.22, 9.44], [6.48, 8.0, 8.11], [4.18, 0.52, 5.75], [3.77, 5.22, 1.48], [6.21, 2.75, 1.87], [3.94, 5.93, 4.32], [1.68, 5.82, 0.2], [1.03, 6.35, 7.82], [10.23, 1.14, 9.42], [5.01, 7.28, 0.0], [3.36, 1.02, 2.94], [0.33, 8.65, 9.98], [8.01, 8.05, 3.06], [6.79, 5.68, 9.39], [7.32, 2.22, 5.18], [6.73, 0.14, 6.63], [5.83, 6.82, 2.34], [6.75, 0.42, 9.74], [8.71, 10.02, 1.02], [0.38, 2.32, 4.36], [1.67, 10.09, 4.82], [5.95, 0.4, 3.57], [0.57, 1.49, 1.81], [1.94, 10.18, 7.86], [0.66, 3.75, 8.6], [3.71, 5.09, 9.0], [8.45, 9.73, 8.38], [2.69, 7.49, 2.09], [6.31, 7.18, 5.17], [0.59, 4.85, 3.45], [0.39, 7.38, 4.33], [8.61, 3.89, 8.48], [8.24, 2.22, 0.09], [2.42, 0.27, 0.21], [7.82, 5.21, 1.44], [8.71, 8.69, 5.72], [10.32, 4.6, 6.2], [6.69, 4.72, 3.79], [2.85, 7.49, 9.13]]}}, "density": {"method": "The volume that VASP's r²SCAN+rVV10 gave after the learned potential's quench.", "known_error": "It was 4% from the measured density (root mean square) in 45 oxide glasses and dense films.", "g_per_cm3": 3.39}, "thermal_conductivity": {"method": "Calculated by the harmonic theory of Allen and Feldman, in r²SCAN+rVV10 without spin, by our plane-wave PAW DFT code. That relaxed the cell's atoms again at its volume, to 0.003 eV/Å, and found its force constants by perturbation theory, at 500 eV and Γ. They were interpolated to 4×4×4 wavevectors, with the long-ranged forces of the Born charges. A mode's diffusivity sums its couplings to the others by the heat flux, and we gave that sum's delta function a Gaussian's standard deviation of 1.5 meV, which is four spacings of the lower half of the modes. The modes have Bose–Einstein statistics, and the structure is frozen at every temperature. Anharmonicity, the long free paths of sound waves, any electrons' heat and a film's interfaces are left out.", "known_error": "It usually reads low, and it failed its check on films. For about 55 bulk oxide glasses at room temperature, it gave a median 0.8 of the measured value, and 0.65 to 1.1 for eight in ten. About a quarter of those were measured as diffusivities, which we multiplied by our own heat capacities. For 19 oxide and nitride films the median was 0.8 too, but that range was 0.5 to 1.6, and it predicted the changes between one laboratory's films no better than assuming none. In–Zn and In–Ga–Zn oxides read 0.45 to 0.75, and no oxide of Hf or Zr could be checked. Other temperatures are nearly unchecked, and the cold values can be much lower still, as Si₃N₄'s was at 100 K.", "at_300_k_w_per_m_k": 1.4, "along_x_y_and_z_at_300_k_w_per_m_k": [1.43, 1.34, 1.42], "by_temperature_w_per_m_k": {"100 K": 0.505, "150 K": 0.82, "200 K": 1.07, "250 K": 1.26, "300 K": 1.4, "400 K": 1.58, "500 K": 1.68, "600 K": 1.74}}, "dielectric_response": {"method": "Perturbation theory in r²SCAN+rVV10 by our DFT code, on a shifted 2×2×2 mesh, with the ions' part from the harmonic modes at Γ. One soft mode can dominate that part in a cell.", "known_error": "These weren't themselves checked against measurements. In 356 oxide cells both constants were a median 2% above those of a method in VASP, whose static constant erred by about 25% against measured oxides. That one was 1.6 to 1.8 times too high for five of nine films with much La or Zr, and only 0.4 to 0.6 of the four highest measured constants, those of Nb₂O₅, SrTa₂O₆, LaLuO₃ and a bismuth borate.", "electronic_dielectric_constant": 2.88, "static_dielectric_constant": 9.47, "mean_born_charges_e": {"Al": 2.76, "La": 3.96, "O": -1.88}}, "run_times": ["r²SCAN+rVV10 relaxation, perturbation theory with a field and Allen–Feldman sums in our DFT code (100 atoms): 328 s on 16 vCPUs (AMD EPYC)."]}